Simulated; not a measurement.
{"material": "amorphous Ti₀.₇Al₀.₃O₁.₁₃N₀.₄₈ on GaN", "family": "amorphous insulators on GaN and silicon carbide", "design": {"channel": "GaN", "host": "Ti", "guest": "Al", "share": 0.3, "nitrogen": 0.3}, "what": "one periodic stack of amorphous Ti₀.₇Al₀.₃O₁.₁₃N₀.₄₈ and GaN(0001), with two interfaces", "formula": "Al14Ga120Ti32H18N144O58", "method": "Quenched from the melt with the learned potential PET-MAD, and partly relaxed in r²SCAN with the channel's inner planes held. The barriers use this stack's line-up, HSE06 edges for the channel, and dielectric-dependent PBE0 edges for the vibrating glass. The channel is two mirrored halves, whose backs are capped with hydrogen and face each other across a gap.", "check_against_measurements": {"summary": "Barriers for holes were compared with 18 photoemission values from three groups, mostly of simple oxides on GaN. A change of insulator within one group's values was 0.63 eV off, against 1.03 eV for predicting no change, but among the metal oxides alone it was hardly better than predicting no change. Barriers for electrons failed the same check (1.6 eV off, no better than no change), and oxynitrides, the interface's own dipole and the other properties are unchecked.", "properties": {"barrier for holes": {"bar": "missed, with an error in a change of 0.63 eV, where 0.5 was allowed and predicting no change gives 1.03", "least_change_taken_as_resolved": "0.65 eV"}}, "failed": {"barrier for electrons": "an error in a change of 1.63 eV, against a bar of 0.50 and 1.60 for predicting no change"}}, "known_limit": "Against 12 measured cases on GaN and SiC, ten of this method's conduction edges were within about 0.8 eV, as often high as low. MgO's was about 3 eV too low, and that of an oxide of Al and Ti 1.5 eV too high. So a change in the barrier for electrons between insulators was no better than predicting none.", "caveats": ["By our own rule, a cell is partly crystallised if its cations' strongest Bragg peak is over half a perfect crystal's. Glassy ones have 0.15 to 0.4 of it, and some lie between.", "The hybrid's gaps of these glasses can miss those of real films by about 2 eV either way. Silica's is 9.9 eV against a measured 8.9 (Afanas'ev and Stesmans, 2000), and MgO's barriers on GaN are 2.3 eV for holes and 0.1 for electrons, against a measured 1.2 and 2.8 (Supardan and colleagues, 2019)."], "why_null": "On GaN, this method put the conduction edge about 3 eV too low for MgO, and 1.5 eV too high for an oxide of Al and Ti, so it gives no barrier for electrons for insulators like those.", "against_photoemission": "This very pair wasn't compared. In the check's TiO₂ on GaN, the insulator's conduction edge over the channel's valence edge is 0.53 eV above one group's measured value, and the barrier for holes is 0.34 eV above one group's measured value. Nitrogen moves the valence edge, and this design may miss by another amount.", "quench_ps": 13.8, "partly_crystallised": false, "strongest_bragg_peak_of_the_cations": 0.221, "barriers_ev": {"electrons": null, "holes": -0.098}, "r2scan_gap_at_one_k_point_ev": 1.458, "largest_force_left_ev_angstrom": 1.143, "structure_from_learned_potential": {"lattice_angstrom": [[9.567, 5.524, 0.0], [-9.567, 5.524, 0.0], [0.0, 0.0, 46.121]], "sites_fractional": [["Ga", 0.9964, 0.498, 0.6072], ["Ga", 0.1644, 0.8376, 0.609], ["Ga", 0.9985, 0.0018, 0.6091], ["Ga", 0.1586, 0.3297, 0.6082], ["Ga", 0.3302, 0.6654, 0.611], ["Ga", 0.3333, 0.171, 0.6064], ["Ga", 0.4945, 0.4989, 0.611], ["Ga", 0.6648, 0.8406, 0.6064], ["Ga", 0.4954, 0.0022, 0.6052], ["Ga", 0.6616, 0.3345, 0.6059], ["Ga", 0.8356, 0.667, 0.6084], ["Ga", 0.8295, 0.1701, 0.605], ["N", 0.1657, 0.6694, 0.5966], ["N", 0.3287, 0.0006, 0.5935], ["N", 0.1635, 0.166, 0.5943], ["N", 0.3289, 0.4996, 0.5954], ["N", 0.4929, 0.8317, 0.5941], ["N", 0.4966, 0.3389, 0.5932], ["N", 0.6653, 0.6686, 0.5969], ["N", 0.8338, 0.0027, 0.594], ["N", 0.6615, 0.1679, 0.5925], ["N", 0.8319, 0.5013, 0.5932], ["N", 0.9982, 0.8359, 0.5945], ["N", 0.9975, 0.3339, 0.5926], ["Ga", 0.1673, 0.6675, 0.5529], ["Ga", 0.3322, 1.0, 0.5514], ["Ga", 0.1658, 0.1665, 0.552], ["Ga", 0.3331, 0.5002, 0.5528], ["Ga", 0.4981, 0.8322, 0.5517], ["Ga", 0.4994, 0.3346, 0.5515], ["Ga", 0.6661, 0.6659, 0.5528], ["Ga", 0.8341, 0.0003, 0.5515], ["Ga", 0.666, 0.1672, 0.5508], ["Ga", 0.8334, 0.5004, 0.5515], ["Ga", 0.9999, 0.8337, 0.5521], ["Ga", 0.0005, 0.334, 0.5511], ["N", 0.0, 0.5, 0.5382], ["N", 0.1667, 0.8333, 0.5382], ["N", 0.0, 0.0, 0.5382], ["N", 0.1667, 0.3333, 0.5382], ["N", 0.3333, 0.6667, 0.5382], ["N", 0.3333, 0.1667, 0.5382], ["N", 0.5, 0.5, 0.5382], ["N", 0.6667, 0.8333, 0.5382], ["N", 0.5, 0.0, 0.5382], ["N", 0.6667, 0.3333, 0.5382], ["N", 0.8333, 0.6667, 0.5382], ["N", 0.8333, 0.1667, 0.5382], ["Ga", 0.0, 0.5, 0.4957], ["Ga", 0.1667, 0.8333, 0.4957], ["Ga", 0.0, 0.0, 0.4957], ["Ga", 0.1667, 0.3333, 0.4957], ["Ga", 0.3333, 0.6667, 0.4957], ["Ga", 0.3333, 0.1667, 0.4957], ["Ga", 0.5, 0.5, 0.4957], ["Ga", 0.6667, 0.8333, 0.4957], ["Ga", 0.5, 0.0, 0.4957], ["Ga", 0.6667, 0.3333, 0.4957], ["Ga", 0.8333, 0.6667, 0.4957], ["Ga", 0.8333, 0.1667, 0.4957], ["N", 0.1667, 0.6667, 0.4818], ["N", 0.3333, 1.0, 0.4818], ["N", 0.1667, 0.1667, 0.4818], ["N", 0.3333, 0.5, 0.4818], ["N", 0.5, 0.8333, 0.4818], ["N", 0.5, 0.3333, 0.4818], ["N", 0.6667, 0.6667, 0.4818], ["N", 0.8333, 1.0, 0.4818], ["N", 0.6667, 0.1667, 0.4818], ["N", 0.8333, 0.5, 0.4818], ["N", 0.0, 0.8333, 0.4818], ["N", 1.0, 0.3333, 0.4818], ["Ga", 0.1667, 0.6667, 0.4394], ["Ga", 0.3333, 1.0, 0.4394], ["Ga", 0.1667, 0.1667, 0.4394], ["Ga", 0.3333, 0.5, 0.4394], ["Ga", 0.5, 0.8333, 0.4394], ["Ga", 0.5, 0.3333, 0.4394], ["Ga", 0.6667, 0.6667, 0.4394], ["Ga", 0.8333, 1.0, 0.4394], ["Ga", 0.6667, 0.1667, 0.4394], ["Ga", 0.8333, 0.5, 0.4394], ["Ga", 0.0, 0.8333, 0.4394], ["Ga", 1.0, 0.3333, 0.4394], ["N", 0.0, 0.5, 0.4255], ["N", 0.1667, 0.8333, 0.4255], ["N", 0.0, 0.0, 0.4255], ["N", 0.1667, 0.3333, 0.4255], ["N", 0.3333, 0.6667, 0.4255], ["N", 0.3333, 0.1667, 0.4255], ["N", 0.5, 0.5, 0.4255], ["N", 0.6667, 0.8333, 0.4255], ["N", 0.5, 0.0, 0.4255], ["N", 0.6667, 0.3333, 0.4255], ["N", 0.8333, 0.6667, 0.4255], ["N", 0.8333, 0.1667, 0.4255], ["Ga", 0.0, 0.5, 0.3831], ["Ga", 0.1667, 0.8333, 0.3831], ["Ga", 0.0, 0.0, 0.3831], ["Ga", 0.1667, 0.3333, 0.3831], ["Ga", 0.3333, 0.6667, 0.3831], ["Ga", 0.3333, 0.1667, 0.3831], ["Ga", 0.5, 0.5, 0.3831], ["Ga", 0.6667, 0.8333, 0.3831], ["Ga", 0.5, 0.0, 0.3831], ["Ga", 0.6667, 0.3333, 0.3831], ["Ga", 0.8333, 0.6667, 0.3831], ["Ga", 0.8333, 0.1667, 0.3831], ["N", 0.1667, 0.6667, 0.3692], ["N", 0.3333, 1.0, 0.3692], ["N", 0.1667, 0.1667, 0.3692], ["N", 0.3333, 0.5, 0.3692], ["N", 0.5, 0.8333, 0.3692], ["N", 0.5, 0.3333, 0.3692], ["N", 0.6667, 0.6667, 0.3692], ["N", 0.8333, 1.0, 0.3692], ["N", 0.6667, 0.1667, 0.3692], ["N", 0.8333, 0.5, 0.3692], ["N", 0.0, 0.8333, 0.3692], ["N", 1.0, 0.3333, 0.3692], ["H", 0.3333, 1.0, 0.3471], ["H", 0.1667, 0.1667, 0.3471], ["H", 0.3333, 0.5, 0.3471], ["H", 0.5, 0.8333, 0.3471], ["H", 0.6667, 0.6667, 0.3471], ["H", 0.6667, 0.1667, 0.3471], ["H", 0.8333, 0.5, 0.3471], ["H", 0.0, 0.8333, 0.3471], ["H", 1.0, 0.3333, 0.3471], ["Ga", 0.0047, 0.5038, 0.0007], ["Ga", 0.1715, 0.834, 0.0028], ["Ga", 0.0054, 0.0028, 0.0017], ["Ga", 0.1743, 0.3367, 0.9993], ["Ga", 0.3371, 0.668, 0.0004], ["Ga", 0.3396, 0.1683, 0.0017], ["Ga", 0.5086, 0.5058, 0.9997], ["Ga", 0.6741, 0.8345, 0.9987], ["Ga", 0.5017, 0.9993, 0.9994], ["Ga", 0.6719, 0.3347, 0.9999], ["Ga", 0.8423, 0.6691, 0.9993], ["Ga", 0.8357, 0.1672, 0.9995], ["N", 0.1715, 0.6656, 0.0152], ["N", 0.3384, 0.0017, 0.0148], ["N", 0.1716, 0.1705, 0.0144], ["N", 0.3391, 0.5018, 0.0135], ["N", 0.5066, 0.8336, 0.013], ["N", 0.506, 0.3381, 0.0134], ["N", 0.6745, 0.6701, 0.0137], ["N", 0.8365, 0.0015, 0.0137], ["N", 0.6694, 0.1656, 0.014], ["N", 0.8374, 0.5007, 0.0141], ["N", 0.0051, 0.8371, 0.0146], ["N", 0.0046, 0.3339, 0.0129], ["Ga", 0.1672, 0.6659, 0.057], ["Ga", 0.3345, 0.0002, 0.0568], ["Ga", 0.1672, 0.1674, 0.0566], ["Ga", 0.3341, 0.5003, 0.0561], ["Ga", 0.5015, 0.8338, 0.0558], ["Ga", 0.5012, 0.3343, 0.0562], ["Ga", 0.6677, 0.6671, 0.056], ["Ga", 0.8331, 0.9998, 0.0562], ["Ga", 0.6672, 0.1665, 0.0561], ["Ga", 0.8338, 0.5001, 0.0563], ["Ga", 0.0, 0.8334, 0.0567], ["Ga", 0.0007, 0.3331, 0.0559], ["N", 0.0, 0.5, 0.0702], ["N", 0.1667, 0.8333, 0.0702], ["N", 0.0, 0.0, 0.0702], ["N", 0.1667, 0.3333, 0.0702], ["N", 0.3333, 0.6667, 0.0702], ["N", 0.3333, 0.1667, 0.0702], ["N", 0.5, 0.5, 0.0702], ["N", 0.6667, 0.8333, 0.0702], ["N", 0.5, 0.0, 0.0702], ["N", 0.6667, 0.3333, 0.0702], ["N", 0.8333, 0.6667, 0.0702], ["N", 0.8333, 0.1667, 0.0702], ["Ga", 0.0, 0.5, 0.1126], ["Ga", 0.1667, 0.8333, 0.1126], ["Ga", 0.0, 0.0, 0.1126], ["Ga", 0.1667, 0.3333, 0.1126], ["Ga", 0.3333, 0.6667, 0.1126], ["Ga", 0.3333, 0.1667, 0.1126], ["Ga", 0.5, 0.5, 0.1126], ["Ga", 0.6667, 0.8333, 0.1126], ["Ga", 0.5, 0.0, 0.1126], ["Ga", 0.6667, 0.3333, 0.1126], ["Ga", 0.8333, 0.6667, 0.1126], ["Ga", 0.8333, 0.1667, 0.1126], ["N", 0.1667, 0.6667, 0.1265], ["N", 0.3333, 1.0, 0.1265], ["N", 0.1667, 0.1667, 0.1265], ["N", 0.3333, 0.5, 0.1265], ["N", 0.5, 0.8333, 0.1265], ["N", 0.5, 0.3333, 0.1265], ["N", 0.6667, 0.6667, 0.1265], ["N", 0.8333, 1.0, 0.1265], ["N", 0.6667, 0.1667, 0.1265], ["N", 0.8333, 0.5, 0.1265], ["N", 0.0, 0.8333, 0.1265], ["N", 1.0, 0.3333, 0.1265], ["Ga", 0.1667, 0.6667, 0.1689], ["Ga", 0.3333, 1.0, 0.1689], ["Ga", 0.1667, 0.1667, 0.1689], ["Ga", 0.3333, 0.5, 0.1689], ["Ga", 0.5, 0.8333, 0.1689], ["Ga", 0.5, 0.3333, 0.1689], ["Ga", 0.6667, 0.6667, 0.1689], ["Ga", 0.8333, 1.0, 0.1689], ["Ga", 0.6667, 0.1667, 0.1689], ["Ga", 0.8333, 0.5, 0.1689], ["Ga", 0.0, 0.8333, 0.1689], ["Ga", 1.0, 0.3333, 0.1689], ["N", 0.0, 0.5, 0.1828], ["N", 0.1667, 0.8333, 0.1828], ["N", 0.0, 0.0, 0.1828], ["N", 0.1667, 0.3333, 0.1828], ["N", 0.3333, 0.6667, 0.1828], ["N", 0.3333, 0.1667, 0.1828], ["N", 0.5, 0.5, 0.1828], ["N", 0.6667, 0.8333, 0.1828], ["N", 0.5, 0.0, 0.1828], ["N", 0.6667, 0.3333, 0.1828], ["N", 0.8333, 0.6667, 0.1828], ["N", 0.8333, 0.1667, 0.1828], ["Ga", 0.0, 0.5, 0.2252], ["Ga", 0.1667, 0.8333, 0.2252], ["Ga", 0.0, 0.0, 0.2252], ["Ga", 0.1667, 0.3333, 0.2252], ["Ga", 0.3333, 0.6667, 0.2252], ["Ga", 0.3333, 0.1667, 0.2252], ["Ga", 0.5, 0.5, 0.2252], ["Ga", 0.6667, 0.8333, 0.2252], ["Ga", 0.5, 0.0, 0.2252], ["Ga", 0.6667, 0.3333, 0.2252], ["Ga", 0.8333, 0.6667, 0.2252], ["Ga", 0.8333, 0.1667, 0.2252], ["N", 0.1667, 0.6667, 0.2391], ["N", 0.3333, 1.0, 0.2391], ["N", 0.1667, 0.1667, 0.2391], ["N", 0.3333, 0.5, 0.2391], ["N", 0.5, 0.8333, 0.2391], ["N", 0.5, 0.3333, 0.2391], ["N", 0.6667, 0.6667, 0.2391], ["N", 0.8333, 1.0, 0.2391], ["N", 0.6667, 0.1667, 0.2391], ["N", 0.8333, 0.5, 0.2391], ["N", 0.0, 0.8333, 0.2391], ["N", 1.0, 0.3333, 0.2391], ["H", 0.3333, 1.0, 0.2612], ["H", 0.1667, 0.1667, 0.2612], ["H", 0.3333, 0.5, 0.2612], ["H", 0.5, 0.8333, 0.2612], ["H", 0.6667, 0.6667, 0.2612], ["H", 0.6667, 0.1667, 0.2612], ["H", 0.8333, 0.5, 0.2612], ["H", 0.0, 0.8333, 0.2612], ["H", 1.0, 0.3333, 0.2612], ["Ti", 0.8273, 0.0387, 0.7851], ["O", 0.142, 0.7537, 0.8359], ["O", 0.1522, 0.094, 0.7516], ["Ti", 0.0166, 0.7148, 0.9388], ["O", 0.7191, 0.7369, 0.6854], ["O", 0.2563, 0.6777, 0.733], ["N", 0.4866, 0.9024, 0.7463], ["O", 0.3416, 0.6522, 0.652], ["O", 0.1027, 0.7931, 0.7527], ["Ti", 0.0438, 0.8938, 0.7341], ["O", 0.6681, 0.3093, 0.9605], ["O", 0.948, 0.1654, 0.6895], ["Ti", 0.0417, 0.8243, 0.8285], ["Ti", 0.8089, 0.5105, 0.8301], ["Ti", 0.1454, 0.2662, 0.7622], ["Ti", 0.7291, 0.7043, 0.7806], ["O", 0.629, 0.426, 0.8373], ["N", 0.4481, 0.1719, 0.6972], ["O", 0.388, 0.3122, 0.75], ["Al", 0.8578, 0.6862, 0.8912], ["Al", 0.6012, 0.8335, 0.7346], ["Ti", 0.7534, 0.6586, 0.7186], ["Ti", 0.2757, 0.4363, 0.6699], ["N", 0.0216, 0.2797, 0.741], ["N", 0.3943, 0.824, 0.7998], ["O", 0.0084, 0.366, 0.9069], ["Ti", 0.3174, 0.7122, 0.6942], ["O", 0.1955, 0.601, 0.8673], ["O", 0.139, 0.0255, 0.6972], ["O", 0.6408, 0.1587, 0.9053], ["O", 0.8954, 0.0398, 0.9064], ["N", 0.7778, 0.9965, 0.7435], ["N", 0.6551, 0.3649, 0.6459], ["Al", 0.3593, 0.5233, 0.9428], ["N", 0.2839, 0.3002, 0.6929], ["O", 0.8054, 0.169, 0.6446], ["N", 0.7078, 0.0888, 0.7973], ["Ti", 0.0099, 0.3464, 0.9448], ["O", 0.896, 0.4379, 0.8524], ["Ti", 0.2979, 0.8111, 0.7645], ["O", 0.8909, 0.6868, 0.8005], ["N", 0.1904, 0.1159, 0.9058], ["O", 0.6455, 0.8738, 0.646], ["O", 0.1703, 0.8037, 0.9639], ["O", 0.956, 0.7694, 0.7019], ["O", 0.5104, 0.2233, 0.7943], ["O", 0.8745, 0.8204, 0.7504], ["Ti", 0.3077, 0.1162, 0.7822], ["O", 0.3526, 0.0342, 0.7518], ["Ti", 0.1964, 0.954, 0.8917], ["Al", 0.657, 0.0298, 0.6612], ["N", 0.4946, 0.7467, 0.7], ["Al", 0.6946, 0.6712, 0.9434], ["N", 0.12, 0.3045, 0.6488], ["O", 0.3432, 0.6667, 0.9592], ["N", 0.1888, 0.3504, 0.9558], ["O", 0.2772, 0.4664, 0.7558], ["O", 0.0025, 0.9906, 0.65], ["Ti", 0.7888, 0.4072, 0.727], ["N", 0.4569, 0.841, 0.9041], ["O", 0.9429, 0.5852, 0.9043], ["N", 0.3699, 0.5347, 0.9044], ["Ti", 0.3555, 0.0267, 0.6678], ["Ti", 0.6553, 0.1583, 0.944], ["O", 0.5004, 0.0193, 0.6461], ["O", 0.8104, 0.4163, 0.7953], ["Al", 0.5002, 0.3668, 0.8105], ["O", 0.5988, 0.9938, 0.8502], ["O", 0.8485, 0.3534, 0.691], ["Ti", 0.5201, 0.0092, 0.8824], ["Ti", 0.516, 0.3517, 0.672], ["Al", 0.0089, 0.8414, 0.6661], ["Ti", 0.3056, 0.1846, 0.7186], ["N", 0.496, 0.9926, 0.9581], ["N", 0.6061, 0.6658, 0.7433], ["O", 0.5215, 0.5496, 0.9595], ["O", 0.0879, 0.2228, 0.8565], ["O", 0.0119, 0.4991, 0.9598], ["N", 0.4758, 0.4985, 0.6536], ["Ti", 0.3608, 0.8305, 0.9386], ["Ti", 0.8355, 0.1558, 0.7237], ["O", 0.8889, 0.6735, 0.6476], ["O", 0.2185, 0.8271, 0.9138], ["N", 0.8387, 0.1644, 0.9564], ["N", 0.6901, 0.2222, 0.7438], ["O", 0.0372, 0.1884, 0.7962], ["Ti", 0.9757, 0.593, 0.7716], ["Ti", 0.3852, 0.6662, 0.8818], ["O", 0.6521, 0.0548, 0.698], ["O", 0.3646, 0.0227, 0.8737], ["N", 0.9726, 0.4907, 0.7393], ["O", 0.4547, 0.7113, 0.8418], ["Al", 0.8526, 0.0068, 0.9432], ["N", 0.8541, 0.6729, 0.9587], ["Ti", 0.1865, 0.1708, 0.9439], ["O", 0.9965, 0.8307, 0.9102], ["Al", 0.0896, 0.1445, 0.6752], ["O", 0.2237, 0.4725, 0.8186], ["O", 0.1866, 0.4993, 0.6959], ["O", 0.8771, 0.6821, 0.8535], ["Al", 0.167, 0.296, 0.8237], ["O", 0.1822, 0.9748, 0.8025], ["O", 0.7195, 0.8417, 0.9576], ["Al", 0.6797, 0.2336, 0.7852], ["Ti", 0.5624, 0.8766, 0.8189], ["Ti", 0.5184, 0.0572, 0.7266], ["O", 0.0131, 0.0344, 0.9607], ["O", 0.7801, 0.5534, 0.7486], ["Al", 0.9513, 0.3055, 0.6657], ["O", 0.7066, 0.6596, 0.9066], ["N", 0.1446, 0.6302, 0.7866], ["O", 0.1742, 0.8772, 0.6494], ["O", 0.0731, 0.9534, 0.8598], ["Al", 0.1408, 0.4877, 0.7354], ["Ti", 0.0379, 0.0843, 0.8814], ["Ti", 0.017, 0.4991, 0.8816], ["O", 0.3583, 0.1787, 0.6461], ["Al", 0.4524, 0.4966, 0.7572], ["O", 0.9691, 0.4608, 0.6463], ["Ti", 0.8157, 0.4814, 0.6656], ["Ti", 0.5623, 0.7036, 0.6679], ["N", 0.692, 0.479, 0.6962], ["Ti", 0.2521, 0.6502, 0.8213], ["O", 0.3412, 0.8927, 0.6942], ["O", 0.5537, 0.5218, 0.7898], ["O", 0.3223, 0.1664, 0.9619], ["O", 0.3113, 0.2743, 0.8088], ["N", 0.7163, 0.8435, 0.7991]]}, "structure_after_r2scan": {"lattice_angstrom": [[9.567, 5.524, 0.0], [-9.567, 5.524, 0.0], [0.0, 0.0, 46.121]], "sites_fractional": [["Ga", 0.9948, 0.4953, 0.6081], ["Ga", 0.1629, 0.8349, 0.6094], ["Ga", 0.9973, 0.9984, 0.6093], ["Ga", 0.1568, 0.3268, 0.6088], ["Ga", 0.329, 0.6622, 0.6118], ["Ga", 0.3323, 0.1678, 0.6071], ["Ga", 0.4918, 0.4951, 0.6118], ["Ga", 0.6641, 0.838, 0.6072], ["Ga", 0.4943, 0.9995, 0.6057], ["Ga", 0.6607, 0.3323, 0.6067], ["Ga", 0.835, 0.6646, 0.6089], ["Ga", 0.8283, 0.1678, 0.6055], ["N", 0.1646, 0.6669, 0.5968], ["N", 0.3278, 0.9981, 0.5937], ["N", 0.1626, 0.1634, 0.5946], ["N", 0.3273, 0.497, 0.5957], ["N", 0.4924, 0.8293, 0.5944], ["N", 0.4955, 0.3364, 0.5936], ["N", 0.6639, 0.666, 0.5974], ["N", 0.8328, 0.0005, 0.5943], ["N", 0.6603, 0.1658, 0.5927], ["N", 0.8309, 0.4991, 0.5935], ["N", 0.9973, 0.8333, 0.5945], ["N", 0.9962, 0.3318, 0.5929], ["Ga", 0.1672, 0.667, 0.5532], ["Ga", 0.3321, 0.9997, 0.5517], ["Ga", 0.166, 0.1664, 0.5523], ["Ga", 0.3328, 0.4998, 0.5531], ["Ga", 0.498, 0.8319, 0.5521], ["Ga", 0.4994, 0.3345, 0.5519], ["Ga", 0.666, 0.6655, 0.5532], ["Ga", 0.8341, 0.0001, 0.5519], ["Ga", 0.6659, 0.1671, 0.5511], ["Ga", 0.8334, 0.5002, 0.5518], ["Ga", 0.9999, 0.8335, 0.5523], ["Ga", 0.0004, 0.3338, 0.5514], ["N", 0.0, 0.5, 0.5382], ["N", 0.1667, 0.8333, 0.5382], ["N", 0.0, 0.0, 0.5382], ["N", 0.1667, 0.3333, 0.5382], ["N", 0.3333, 0.6667, 0.5382], ["N", 0.3333, 0.1667, 0.5382], ["N", 0.5, 0.5, 0.5382], ["N", 0.6667, 0.8333, 0.5382], ["N", 0.5, 0.0, 0.5382], ["N", 0.6667, 0.3333, 0.5382], ["N", 0.8333, 0.6667, 0.5382], ["N", 0.8333, 0.1667, 0.5382], ["Ga", 0.0, 0.5, 0.4957], ["Ga", 0.1667, 0.8333, 0.4957], ["Ga", 0.0, 0.0, 0.4957], ["Ga", 0.1667, 0.3333, 0.4957], ["Ga", 0.3333, 0.6667, 0.4957], ["Ga", 0.3333, 0.1667, 0.4957], ["Ga", 0.5, 0.5, 0.4957], ["Ga", 0.6667, 0.8333, 0.4957], ["Ga", 0.5, 0.0, 0.4957], ["Ga", 0.6667, 0.3333, 0.4957], ["Ga", 0.8333, 0.6667, 0.4957], ["Ga", 0.8333, 0.1667, 0.4957], ["N", 0.1667, 0.6667, 0.4818], ["N", 0.3333, 1.0, 0.4818], ["N", 0.1667, 0.1667, 0.4818], ["N", 0.3333, 0.5, 0.4818], ["N", 0.5, 0.8333, 0.4818], ["N", 0.5, 0.3333, 0.4818], ["N", 0.6667, 0.6667, 0.4818], ["N", 0.8333, 1.0, 0.4818], ["N", 0.6667, 0.1667, 0.4818], ["N", 0.8333, 0.5, 0.4818], ["N", 0.0, 0.8333, 0.4818], ["N", 1.0, 0.3333, 0.4818], ["Ga", 0.1667, 0.6667, 0.4394], ["Ga", 0.3333, 1.0, 0.4394], ["Ga", 0.1667, 0.1667, 0.4394], ["Ga", 0.3333, 0.5, 0.4394], ["Ga", 0.5, 0.8333, 0.4394], ["Ga", 0.5, 0.3333, 0.4394], ["Ga", 0.6667, 0.6667, 0.4394], ["Ga", 0.8333, 1.0, 0.4394], ["Ga", 0.6667, 0.1667, 0.4394], ["Ga", 0.8333, 0.5, 0.4394], ["Ga", 0.0, 0.8333, 0.4394], ["Ga", 1.0, 0.3333, 0.4394], ["N", 0.0, 0.5, 0.4255], ["N", 0.1667, 0.8333, 0.4255], ["N", 0.0, 0.0, 0.4255], ["N", 0.1667, 0.3333, 0.4255], ["N", 0.3333, 0.6667, 0.4255], ["N", 0.3333, 0.1667, 0.4255], ["N", 0.5, 0.5, 0.4255], ["N", 0.6667, 0.8333, 0.4255], ["N", 0.5, 0.0, 0.4255], ["N", 0.6667, 0.3333, 0.4255], ["N", 0.8333, 0.6667, 0.4255], ["N", 0.8333, 0.1667, 0.4255], ["Ga", 0.0, 0.5, 0.3831], ["Ga", 0.1667, 0.8333, 0.3831], ["Ga", 0.0, 0.0, 0.3831], ["Ga", 0.1667, 0.3333, 0.3831], ["Ga", 0.3333, 0.6667, 0.3831], ["Ga", 0.3333, 0.1667, 0.3831], ["Ga", 0.5, 0.5, 0.3831], ["Ga", 0.6667, 0.8333, 0.3831], ["Ga", 0.5, 0.0, 0.3831], ["Ga", 0.6667, 0.3333, 0.3831], ["Ga", 0.8333, 0.6667, 0.3831], ["Ga", 0.8333, 0.1667, 0.3831], ["N", 0.1667, 0.6667, 0.3692], ["N", 0.3333, 1.0, 0.3692], ["N", 0.1667, 0.1667, 0.3692], ["N", 0.3333, 0.5, 0.3692], ["N", 0.5, 0.8333, 0.3692], ["N", 0.5, 0.3333, 0.3692], ["N", 0.6667, 0.6667, 0.3692], ["N", 0.8333, 1.0, 0.3692], ["N", 0.6667, 0.1667, 0.3692], ["N", 0.8333, 0.5, 0.3692], ["N", 0.0, 0.8333, 0.3692], ["N", 1.0, 0.3333, 0.3692], ["H", 0.3333, 1.0, 0.3471], ["H", 0.1667, 0.1667, 0.3471], ["H", 0.3333, 0.5, 0.3471], ["H", 0.5, 0.8333, 0.3471], ["H", 0.6667, 0.6667, 0.3471], ["H", 0.6667, 0.1667, 0.3471], ["H", 0.8333, 0.5, 0.3471], ["H", 0.0, 0.8333, 0.3471], ["H", 1.0, 0.3333, 0.3471], ["Ga", 0.0037, 0.5015, 0.0006], ["Ga", 0.1692, 0.8327, 0.002], ["Ga", 0.0048, 0.0023, 0.0011], ["Ga", 0.1724, 0.3344, 0.9987], ["Ga", 0.3356, 0.6673, 0.0005], ["Ga", 0.3373, 0.1666, 0.0009], ["Ga", 0.5065, 0.5047, 0.9997], ["Ga", 0.673, 0.8331, 0.9986], ["Ga", 0.4999, 0.9983, 0.9994], ["Ga", 0.6707, 0.3334, 0.9996], ["Ga", 0.8412, 0.6677, 0.9989], ["Ga", 0.8342, 0.1655, 0.9996], ["N", 0.17, 0.6651, 0.015], ["N", 0.3361, 0.0004, 0.0146], ["N", 0.1708, 0.1693, 0.0143], ["N", 0.3373, 0.5008, 0.0134], ["N", 0.5055, 0.8326, 0.0131], ["N", 0.5042, 0.3365, 0.013], ["N", 0.6731, 0.6686, 0.0137], ["N", 0.8357, 0.9999, 0.0137], ["N", 0.668, 0.1648, 0.0141], ["N", 0.8367, 0.4994, 0.014], ["N", 0.0039, 0.8362, 0.0144], ["N", 0.0037, 0.3325, 0.0133], ["Ga", 0.167, 0.666, 0.0568], ["Ga", 0.3341, 0.0002, 0.0565], ["Ga", 0.1671, 0.1675, 0.0563], ["Ga", 0.3336, 0.4998, 0.0559], ["Ga", 0.5013, 0.8336, 0.0557], ["Ga", 0.501, 0.3343, 0.0558], ["Ga", 0.6679, 0.6674, 0.0559], ["Ga", 0.8331, 0.9999, 0.0561], ["Ga", 0.6668, 0.1663, 0.056], ["Ga", 0.8336, 0.5, 0.0561], ["Ga", 1.0, 0.8335, 0.0564], ["Ga", 0.0006, 0.333, 0.0558], ["N", 0.0, 0.5, 0.0702], ["N", 0.1667, 0.8333, 0.0702], ["N", 0.0, 0.0, 0.0702], ["N", 0.1667, 0.3333, 0.0702], ["N", 0.3333, 0.6667, 0.0702], ["N", 0.3333, 0.1667, 0.0702], ["N", 0.5, 0.5, 0.0702], ["N", 0.6667, 0.8333, 0.0702], ["N", 0.5, 0.0, 0.0702], ["N", 0.6667, 0.3333, 0.0702], ["N", 0.8333, 0.6667, 0.0702], ["N", 0.8333, 0.1667, 0.0702], ["Ga", 0.0, 0.5, 0.1126], ["Ga", 0.1667, 0.8333, 0.1126], ["Ga", 0.0, 0.0, 0.1126], ["Ga", 0.1667, 0.3333, 0.1126], ["Ga", 0.3333, 0.6667, 0.1126], ["Ga", 0.3333, 0.1667, 0.1126], ["Ga", 0.5, 0.5, 0.1126], ["Ga", 0.6667, 0.8333, 0.1126], ["Ga", 0.5, 0.0, 0.1126], ["Ga", 0.6667, 0.3333, 0.1126], ["Ga", 0.8333, 0.6667, 0.1126], ["Ga", 0.8333, 0.1667, 0.1126], ["N", 0.1667, 0.6667, 0.1265], ["N", 0.3333, 1.0, 0.1265], ["N", 0.1667, 0.1667, 0.1265], ["N", 0.3333, 0.5, 0.1265], ["N", 0.5, 0.8333, 0.1265], ["N", 0.5, 0.3333, 0.1265], ["N", 0.6667, 0.6667, 0.1265], ["N", 0.8333, 1.0, 0.1265], ["N", 0.6667, 0.1667, 0.1265], ["N", 0.8333, 0.5, 0.1265], ["N", 0.0, 0.8333, 0.1265], ["N", 1.0, 0.3333, 0.1265], ["Ga", 0.1667, 0.6667, 0.1689], ["Ga", 0.3333, 1.0, 0.1689], ["Ga", 0.1667, 0.1667, 0.1689], ["Ga", 0.3333, 0.5, 0.1689], ["Ga", 0.5, 0.8333, 0.1689], ["Ga", 0.5, 0.3333, 0.1689], ["Ga", 0.6667, 0.6667, 0.1689], ["Ga", 0.8333, 1.0, 0.1689], ["Ga", 0.6667, 0.1667, 0.1689], ["Ga", 0.8333, 0.5, 0.1689], ["Ga", 0.0, 0.8333, 0.1689], ["Ga", 1.0, 0.3333, 0.1689], ["N", 0.0, 0.5, 0.1828], ["N", 0.1667, 0.8333, 0.1828], ["N", 0.0, 0.0, 0.1828], ["N", 0.1667, 0.3333, 0.1828], ["N", 0.3333, 0.6667, 0.1828], ["N", 0.3333, 0.1667, 0.1828], ["N", 0.5, 0.5, 0.1828], ["N", 0.6667, 0.8333, 0.1828], ["N", 0.5, 0.0, 0.1828], ["N", 0.6667, 0.3333, 0.1828], ["N", 0.8333, 0.6667, 0.1828], ["N", 0.8333, 0.1667, 0.1828], ["Ga", 0.0, 0.5, 0.2252], ["Ga", 0.1667, 0.8333, 0.2252], ["Ga", 0.0, 0.0, 0.2252], ["Ga", 0.1667, 0.3333, 0.2252], ["Ga", 0.3333, 0.6667, 0.2252], ["Ga", 0.3333, 0.1667, 0.2252], ["Ga", 0.5, 0.5, 0.2252], ["Ga", 0.6667, 0.8333, 0.2252], ["Ga", 0.5, 0.0, 0.2252], ["Ga", 0.6667, 0.3333, 0.2252], ["Ga", 0.8333, 0.6667, 0.2252], ["Ga", 0.8333, 0.1667, 0.2252], ["N", 0.1667, 0.6667, 0.2391], ["N", 0.3333, 1.0, 0.2391], ["N", 0.1667, 0.1667, 0.2391], ["N", 0.3333, 0.5, 0.2391], ["N", 0.5, 0.8333, 0.2391], ["N", 0.5, 0.3333, 0.2391], ["N", 0.6667, 0.6667, 0.2391], ["N", 0.8333, 1.0, 0.2391], ["N", 0.6667, 0.1667, 0.2391], ["N", 0.8333, 0.5, 0.2391], ["N", 0.0, 0.8333, 0.2391], ["N", 1.0, 0.3333, 0.2391], ["H", 0.3333, 1.0, 0.2612], ["H", 0.1667, 0.1667, 0.2612], ["H", 0.3333, 0.5, 0.2612], ["H", 0.5, 0.8333, 0.2612], ["H", 0.6667, 0.6667, 0.2612], ["H", 0.6667, 0.1667, 0.2612], ["H", 0.8333, 0.5, 0.2612], ["H", 0.0, 0.8333, 0.2612], ["H", 1.0, 0.3333, 0.2612], ["Ti", 0.8194, 0.0244, 0.7855], ["O", 0.1576, 0.8066, 0.8542], ["O", 0.1436, 0.0739, 0.7521], ["Ti", 0.0115, 0.7135, 0.9377], ["O", 0.7079, 0.7208, 0.6863], ["O", 0.2463, 0.6635, 0.7357], ["N", 0.4802, 0.8899, 0.7467], ["O", 0.3377, 0.6433, 0.6526], ["O", 0.0952, 0.779, 0.7536], ["Ti", 0.0341, 0.8767, 0.735], ["O", 0.6678, 0.306, 0.9604], ["O", 0.9413, 0.154, 0.6891], ["Ti", 0.038, 0.8141, 0.8308], ["Ti", 0.797, 0.4917, 0.8307], ["Ti", 0.1374, 0.2487, 0.7622], ["Ti", 0.718, 0.6866, 0.7823], ["O", 0.6184, 0.4075, 0.8391], ["N", 0.4405, 0.1612, 0.698], ["O", 0.3745, 0.2942, 0.7508], ["Al", 0.8467, 0.6699, 0.891], ["Al", 0.5931, 0.8169, 0.7357], ["Ti", 0.7435, 0.6459, 0.72], ["Ti", 0.2715, 0.4266, 0.6707], ["N", 0.0126, 0.2617, 0.7413], ["N", 0.3826, 0.79, 0.7995], ["O", 0.0047, 0.3586, 0.9066], ["Ti", 0.3089, 0.7012, 0.697], ["O", 0.1896, 0.5935, 0.8656], ["O", 0.1289, 0.013, 0.6971], ["O", 0.6506, 0.1545, 0.9054], ["O", 0.888, 0.035, 0.9067], ["N", 0.768, 0.9804, 0.7434], ["N", 0.6524, 0.3558, 0.6467], ["Al", 0.3525, 0.5201, 0.943], ["N", 0.2745, 0.2893, 0.6939], ["O", 0.8012, 0.1637, 0.6449], ["N", 0.7014, 0.0735, 0.7978], ["Ti", 0.0067, 0.3408, 0.9445], ["O", 0.8883, 0.4212, 0.8532], ["Ti", 0.3002, 0.8095, 0.7651], ["O", 0.8722, 0.6678, 0.8016], ["N", 0.1782, 0.1004, 0.9043], ["O", 0.6441, 0.8679, 0.6468], ["O", 0.1658, 0.8032, 0.9631], ["O", 0.9496, 0.7548, 0.7022], ["O", 0.5019, 0.2061, 0.7951], ["O", 0.864, 0.801, 0.7511], ["Ti", 0.3012, 0.0985, 0.7834], ["O", 0.3487, 0.018, 0.7528], ["Ti", 0.1878, 0.9299, 0.8864], ["Al", 0.6536, 0.0237, 0.6616], ["N", 0.4851, 0.7299, 0.7012], ["Al", 0.6891, 0.6669, 0.9431], ["N", 0.1152, 0.2963, 0.6491], ["O", 0.3384, 0.6652, 0.9595], ["N", 0.1842, 0.346, 0.9558], ["O", 0.267, 0.4494, 0.7562], ["O", 0.998, 0.9819, 0.65], ["Ti", 0.7867, 0.3946, 0.7283], ["N", 0.4504, 0.8375, 0.9045], ["O", 0.9344, 0.5728, 0.9047], ["N", 0.3588, 0.5326, 0.9047], ["Ti", 0.3515, 0.0184, 0.6685], ["Ti", 0.655, 0.1541, 0.9439], ["O", 0.4972, 0.0118, 0.6465], ["O", 0.7957, 0.3987, 0.7962], ["Al", 0.4916, 0.3487, 0.8118], ["O", 0.5842, 0.9786, 0.8499], ["O", 0.8479, 0.3469, 0.6918], ["Ti", 0.5215, 0.0077, 0.8829], ["Ti", 0.5141, 0.3444, 0.6729], ["Al", 0.0062, 0.8347, 0.6671], ["Ti", 0.2948, 0.1701, 0.7189], ["N", 0.494, 0.9905, 0.9583], ["N", 0.596, 0.6488, 0.7442], ["O", 0.5159, 0.5471, 0.9596], ["O", 0.0862, 0.2239, 0.8577], ["O", 0.0095, 0.4923, 0.96], ["N", 0.4691, 0.4894, 0.6542], ["Ti", 0.355, 0.8284, 0.9386], ["Ti", 0.8277, 0.1385, 0.7237], ["O", 0.8857, 0.6683, 0.648], ["O", 0.209, 0.8164, 0.913], ["N", 0.8362, 0.1601, 0.9572], ["N", 0.6851, 0.2086, 0.7446], ["O", 0.0317, 0.1706, 0.7965], ["Ti", 0.9617, 0.584, 0.7739], ["Ti", 0.3792, 0.6633, 0.8818], ["O", 0.646, 0.0467, 0.6982], ["O", 0.3715, 0.0331, 0.8778], ["N", 0.9676, 0.478, 0.7428], ["O", 0.4558, 0.696, 0.843], ["Al", 0.8497, 0.0032, 0.9431], ["N", 0.8497, 0.6704, 0.9585], ["Ti", 0.1836, 0.1632, 0.9417], ["O", 0.9868, 0.819, 0.9083], ["Al", 0.0824, 0.1341, 0.6753], ["O", 0.2211, 0.4538, 0.8166], ["O", 0.1808, 0.4903, 0.6968], ["O", 0.8721, 0.6646, 0.8537], ["Al", 0.1613, 0.2777, 0.8239], ["O", 0.1804, 0.9519, 0.8033], ["O", 0.7159, 0.8383, 0.9576], ["Al", 0.6712, 0.2171, 0.7861], ["Ti", 0.555, 0.8554, 0.8196], ["Ti", 0.5165, 0.0495, 0.7273], ["O", 0.0107, 0.0317, 0.9605], ["O", 0.7683, 0.5345, 0.749], ["Al", 0.9472, 0.298, 0.6663], ["O", 0.696, 0.6437, 0.9067], ["N", 0.1106, 0.6282, 0.7973], ["O", 0.1694, 0.8699, 0.6496], ["O", 0.044, 0.9481, 0.8563], ["Al", 0.1313, 0.4704, 0.7361], ["Ti", 0.0286, 0.0768, 0.8809], ["Ti", 0.0109, 0.4908, 0.8815], ["O", 0.3555, 0.1712, 0.6464], ["Al", 0.4426, 0.4796, 0.7584], ["O", 0.9658, 0.4545, 0.6469], ["Ti", 0.811, 0.4747, 0.6669], ["Ti", 0.5553, 0.6948, 0.6684], ["N", 0.6829, 0.4638, 0.6966], ["Ti", 0.2443, 0.6249, 0.8222], ["O", 0.3318, 0.8806, 0.6945], ["O", 0.5415, 0.5027, 0.7911], ["O", 0.3172, 0.16, 0.9612], ["O", 0.3031, 0.252, 0.8106], ["N", 0.7073, 0.8283, 0.8001]]}, "definitions": "The barrier for holes is the channel's valence edge less the insulator's, and that for electrons is the insulator's conduction edge less the channel's. By our own rule, the glass's valence edge passes over one filled level for every 20 anions, which in oxides usually puts it 0.2 to 0.7 eV under the highest, and with nitrogen can put it further. Its conduction edge passes over up to as many empty levels that are spread over fewer than ten atoms.", "run_times": ["r²SCAN and HSE06 on the channel's crystal (4 atoms): 11 s on 16 vCPUs (Intel Xeon).", "melt, quench and vibrations of the glass with PET-MAD, 6 runs (112 atoms): 1,492 to 2,085 s each on 4 vCPUs (AMD EPYC, Intel Xeon).", "r²SCAN relaxation of the glass in the DFT code, 6 runs (112 atoms): 224 to 932 s each on 16 vCPUs (Intel Xeon).", "levels of the glass in the DFT code, once with HSE06 and twice with dielectric-dependent PBE0, 6 runs (112 atoms): 419 to 773 s each on 16 vCPUs (Intel Xeon).", "melt and quench of the insulator on the channel with PET-MAD, 10 runs (296 atoms): 1,299 to 1,741 s each on 16 vCPUs (AMD EPYC).", "r²SCAN relaxation of the stack in the DFT code, 10 runs (386 atoms): 446 to 1,219 s each on 16 vCPUs (Intel Xeon)."]}